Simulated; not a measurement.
{"formula": "Bi4CuTe7", "space_group": "P-3m1", "property": "optical response and colour of a metal", "method": {"name": "r²SCAN+rVV10", "program": "dft", "known_error": "In our tests on 21 metals, its reflectance near 633 nm missed the measured one by 4 percentage points in the median, but by 19 to 28 in copper, TiN and AuAl₂, and in an earlier test by 38 in VN."}, "notes": ["The spectrum is that of independent particles, without local fields or spin–orbit coupling. The free electrons' damping isn't calculated, but taken as 0.1 eV. The transitions between bands are smeared by 0.1 eV, and their lifetimes, which would smooth peaks and dips, are left out.", "A reflectance is a flat surface's at normal incidence, and the colour is that of its mirror reflection in daylight. They and ε are means over polarisations. The film is free-standing and has that mean ε, and the sunlight is AM1.5G. The sphere is far smaller than the wavelength, and a value for a range is a mean over photon energy.", "Local fields would change ε most for light polarised perpendicular to its layers.", "The lowest plasmon is taken as the first energy at which ε₁ rises through zero with an ε₂ under 2, or under 5 if that zero is sharp. The strongest peak of energy loss can lie far higher. Over 8 eV ε₁ often grazes zero, so the plasmon can be many eV wide, and another zero could have counted. Its energy hasn't been tested against measurement."], "structure": {"cell": {"a": 4.301, "c": 24.067}, "sites": [["Bi", "2d", "1/3", "2/3", 0.1424], ["Bi", "2d", "1/3", "2/3", 0.4134], ["Cu", "1a", 0, 0, 0], ["Te", "1b", 0, 0, 0.5], ["Te", "2c", 0, 0, 0.2162], ["Te", "2d", "1/3", "2/3", 0.6597], ["Te", "2d", "1/3", "2/3", 0.9424]], "relaxed_in": "r²SCAN+rVV10", "starting_structure": "a calculated one from the Alexandria database"}, "values": {"unscreened_plasma_energy_of_free_electrons_eV": 1.6, "least_unscreened_plasma_energy_over_polarisations_eV": 0.91, "polarisation_of_plasmon_and_onset": "across c", "lowest_plasmon_eV": 16.53, "interband_onset_eV": null, "reflectance_percent": {"450 nm": 68, "550 nm": 63, "633 nm": 63, "650 nm": 63}, "permittivity_at_633_nm": {"ε1": 16, "ε2": 46}, "interband_ε2": {"0.5 eV": 33, "0.75 eV": 15, "1 eV": 7.9, "1.25 eV": 9.9, "1.5 eV": 20, "2 eV": 45, "3 eV": 25, "5 eV": 3.4}, "colour_CIELAB": {"L*": 84, "a*": 0, "b*": -4, "C*": 4}, "sunlight_absorbed_by_an_opaque_piece_percent": 42, "daylight_through_a_10_nm_film_percent": 9, "width_of_hyperbolic_range_eV": 0.0, "absorption_of_a_small_sphere_in_water_um2_per_um3": {"400 to 700 nm": 6.6, "700 to 1350 nm": 1.5}, "mean_interband_ε2_from_800_to_2500_nm": 14}, "ground_state": {"method": "r²SCAN+rVV10", "program": "dft", "energy_above_hull_meV_per_atom": 57, "magnetic_order": "none"}, "notes_on_the_results": {"notes": ["The free electrons' plasma energy is 1.60 eV (1.8 across c and 0.9 along c). The plasmon is given for light polarised across c, where the crystal conducts best. That polarisation's ε₁ first rises through zero at 0.25 eV, but with an ε₂ of 58 that is too damped to count as a plasmon. The lowest zero that is sharp, or has little loss, is the plasmon at 16.53 eV.", "Up to 8 eV, the mean ε₂ of the transitions between bands has a local peak of 47 at 1.9 eV. For light polarised across c, the ε₂ of the transitions between bands is already over 1 at 0.3 eV, the lowest energy that is looked at, so no onset is given. A clear window, in which it stays under 1 just above the plasmon, is looked for only where the plasmon lies under 5 eV.", "The absorption of a small sphere of it in water has no strong, clear peak between 0.5 and 5 eV, but rises to 152 μm² per μm³ by 5 eV. The sphere's plasmon needs ε₁ near −3.5 and a small ε₂.", "From 7.05 eV to 7.49 eV, ε₁ is negative for one polarisation and positive for another, and that is the widest of several such stretches. But to count as hyperbolic it has to be larger in size than ε₂ in both, and no such range is 0.05 eV wide. Within that stretch it comes nearest at 7.32 eV, where ε is −1.1 + 4.7i across c and 0.71 + 4.1i along c.", "The remaining notes are on the crystal's structure and ground state.", "The ground state's Fermi level lies about 0.2 eV below a gap of about 0.7 eV, with 1 hole between them for every 12 atoms."]}, "run_times": {"this_property": ["r²SCAN+rVV10 single point with independent-particle optics (12 atoms, 200 k-points, 199 bands, k·p interpolation between the k-points): 53 s on 16 vCPUs (Intel Xeon)."]}}